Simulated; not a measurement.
{"formula": "Zr5Fe4Cu", "space_group": "P4/mmm", "property": "magnetocrystalline anisotropy and orbital moments", "method": {"name": "r²SCAN with spin–orbit coupling, in the projected form, by second variation, summed by tetrahedra", "program": "dft", "known_error": "On 20 ferromagnetic metals in our tests, given their measured structures and orders, it had the measured easy direction for 16 and the anisotropy constant within a factor of two for 10, but another order can reverse its sign. r²SCAN has no unique form for spins that can tilt. On 60 random magnets with small cells, in the DFT code but with smearing, older PAW data and coarser k-meshes, the spin–orbit part in its multicollinear form, which we trust less, differed from the projected form's by a median of 21%, and had the other sign for 6. In the projected form, second variation came within 10% of self-consistent runs for 56 of the 58 of those that had both."}, "notes": ["The anisotropy is for 0 K, and includes the dipolar energy. We haven't tested the orbital moments against measurements.", "The remaining notes are on the crystal's structure and ground state.", "r²SCAN puts the magnetic metals Cr, Fe and Co too low in energy beside many of their compounds, so one that has been made can seem unstable, most of all where that element is among its competing phases.", "r²SCAN can give a metal moments that are too large, or that the real one lacks, and can choose the wrong order."], "structure": {"cell": {"a": 3.223, "c": 16.144}, "sites": [["Zr", "1a", 0, 0, 0], ["Zr", "2g", 0, 0, 0.1989], ["Zr", "2g", 0, 0, 0.3947], ["Fe", "2h", 0.5, 0.5, 0.0991], ["Fe", "2h", 0.5, 0.5, 0.3006], ["Cu", "1d", 0.5, 0.5, 0.5]], "relaxed_in": "r²SCAN", "starting_structure": "a calculated one from the Alexandria database"}, "values": {"anisotropy_constant_MJ_per_m3": 0.15, "anisotropy_energy_meV_per_magnetic_atom": 0.038, "easy_axis": "c", "direction_is_clear_of_the_k_point_error": true, "orbital_moments_μB": {"spins along c": {"Zr1": -0.026, "Zr2": -0.023, "Zr3": -0.016, "Fe1": 0.063, "Fe2": 0.043}, "spins along a": {"Zr1": -0.025, "Zr2": -0.022, "Zr3": -0.014, "Fe1": 0.059, "Fe2": 0.039}}}, "ground_state": {"method": "r²SCAN", "program": "dft", "energy_above_hull_meV_per_atom": 105, "magnetic_order": "antiferromagnetic"}, "notes_on_the_results": {"notes": ["In the calculated order, spins are parallel out to 5.60 Å, and opposed in 1/5 of the Fe2–Fe2 pairs at 6.44 Å and in none of the Fe1–Fe1 pairs at 6.45 Å. An element's sites are numbered as they come in the structure. The real crystal's pattern can be another.", "Spin–orbit coupling is added to the collinear state by second variation. In r²SCAN the spin moments within atomic spheres are Zr1 ±0.57, Zr2 ±0.55, Zr3 ±0.34, Fe1 ±1.96, Fe2 ±1.82 μB. The magnetic atoms are taken to be those of Fe1 and Fe2.", "The easy axis is c. Spins at right angles to it, along a, cost 0.0385 meV per magnetic atom more, so K = 0.147 MJ/m³, to within about 0.025 from the k-points and how they are summed.", "In meV per magnetic atom, the energy along a less that along c is made of +0.0352 from spin–orbit coupling in second variation with smearing, +0.0114 from removing the smearing and −0.0081 from the dipolar fields between the atoms (without a sample's shape). Half the change in each element's spin–orbit energy is Zr −0.0050, Fe +0.0388, Cu +0.0053. That splits what two elements cause together equally between them, and would add up to the first part if second order were exact.", "Orbital moments are means over a site's atoms, projected on orthogonalised (Löwdin) atomic orbitals, in second variation, and positive where parallel to the atom's spin.", "The dipolar part is summed over the spin density of the run without spin–orbit coupling. It leaves out each atom's field on itself, taking an atom to be all the points that lie nearest to it.", "In its projected form, r²SCAN sees the spin density only along the direction that is being tested, so a tilt of the spins away from that direction has no exchange field.", "The finest k-mesh has 1,296 points. The directions' energies are summed on it by tetrahedra, which have no smearing but converge more slowly with the k-mesh. The density, the spin and orbital moments and the elements' shares have a Gaussian smearing of 0.1 eV. The PAW data and the cutoff, of 561 eV, are the defaults of the DFT code."]}, "run_times": {"this_property": ["r²SCAN single point (20 atoms, 162 k-points, spin-polarised): 79 s on 8 vCPUs (Intel Xeon).", "NumPy and SciPy, dipolar sum over the spin density: 16 s on 8 vCPUs (Intel Xeon).", "r²SCAN single point with force-theorem magnetic anisotropy, continued from the converged state, 2 runs (20 atoms, 162 k-points, spin-polarised): 2.7 min and 8.6 min (1,296-point k-mesh for the non-self-consistent bands) on 8 vCPUs (Intel Xeon).", "Together these used 1.7 vCPU-hours."]}}